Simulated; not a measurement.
{"formula": "C4H4O2", "space_group": "P2_1", "property": "relaxed structure and formation energy", "method": {"name": "r²SCAN+rVV10", "program": "dft", "known_error": "On molecular and organic crystals with hydrogen in our tests, none with a Hubbard U, it put 14 formation energies 0.1 eV per atom below their measured enthalpies, and made volumes 5% too small, on average. Its competing phases and elements may have used any of our builds. Put on one zero, their energies agreed within 0.13 meV per atom in nine of ten, but about one magnetic run in fifty ended in another state."}, "notes": ["The hull is built from a list of measured and predicted phases of these elements, in the same method. Most of those were relaxed by a learned potential and then loosely by DFT, which in a few left the potential's cell as it was.", "The formation energy leaves out zero-point energy, which matters with so much hydrogen.", "The cohesive energy is relative to free atoms, and not to free molecules.", "An organic compound can lie far above the hull and still keep, since its bonds change only over high barriers.", "A label such as C1 counts that element's sites, in the structure's order.", "The formation energy is relative to graphite, H₂ molecules and O₂ molecules.", "In a crystal of molecules, the gap in r²SCAN+rVV10 was typically 35 to 45% narrower than by G₀W₀ in our tests."], "structure": {"cell": {"a": 3.669, "b": 6.977, "c": 7.651, "beta": 102.18}, "sites": [["C", "2a", 0.057, 0, 0.4171], ["C", "2a", 0.1621, 0.1533, 0.312], ["C", "2a", 0.2522, 0.2824, 0.2249], ["C", "2a", 0.3588, 0.431, 0.1175], ["H", "2a", -0.0551, 0.0551, 0.5286], ["H", "2a", 0.1526, 0.4099, 0.6671], ["H", "2a", 0.298, 0.9101, 0.4721], ["H", "2a", 0.4137, 0.7039, 0.1016], ["O", "2a", 0.3289, 0.6047, 0.1806], ["O", "2a", 0.4706, 0.4009, 0.9794]], "relaxed_in": "r²SCAN+rVV10", "before_relaxation": {"source": "a measured one from the Crystallography Open Database", "space_group": "P2_1", "cell": {"a": 3.891, "b": 7.114, "c": 7.845, "beta": 100.8}, "sites": [["C", "2a", 0.0656, 0, 0.4066], ["C", "2a", 0.1672, 0.1533, 0.3045], ["C", "2a", 0.2524, 0.2782, 0.2228], ["C", "2a", 0.3611, 0.4239, 0.1148], ["H", "2a", 0.0182, 0.0487, 0.5153], ["H", "2a", 0.1431, 0.44, 0.6574], ["H", "2a", 0.2539, 0.9088, 0.43], ["H", "2a", 0.41, 0.6764, 0.099], ["O", "2a", 0.341, 0.5937, 0.1784], ["O", "2a", 0.4672, 0.3923, 0.9826]]}}, "values": {"formation_energy_eV_per_atom": -0.283, "energy_above_hull_meV_per_atom": 358, "cohesive_energy_eV_per_atom": 4.87, "band_gap_eV": 3.87, "gap_is_direct": true, "least_direct_gap_eV": 3.87, "density_g_per_cm3": 1.46, "volume_Å3_per_atom": 9.57, "magnetic_order": "none", "dimensions_of_bonding": 0, "is_polar": true, "nearest_neighbours_Å": {"H–O": 1.01, "C–H": 1.09, "C–C": 1.21, "C–O": 1.23}, "neighbours": {"C1": "3 H at 1.09 Å and 1 C at 1.44 Å", "C2 and C3": "2 C (1 at 1.21 and 1 at 1.43 to 1.44 Å) (178 to 180° apart)", "C4": "2 O at 1.23 and 1.32 Å and 1 C at 1.43 Å", "H1, H2 and H3": "1 C at 1.09 Å", "H4": "1 O at 1.01 Å, facing 1 O at 1.60 Å (O–H···O 164°)", "O1": "1 H at 1.01 Å and 1 C at 1.32 Å", "O2": "1 C at 1.23 Å"}, "lowest_mixture_of_other_formulas": [{"formula": "H2O", "space_group": "R-3", "share_of_atoms": 0.6, "formation_energy_eV_per_atom": -1.067, "structure_is_from": "the Materials Project"}, {"formula": "C", "share_of_atoms": 0.4}], "energy_above_that_mixture_meV_per_atom": 358}, "measured": ["Measured at 226 K: a = 3.891 Å, b = 7.114 Å, c = 7.845 Å and β = 100.80° (Saraswatula et al., New Journal of Chemistry, 2015; COD 7054722). The relaxed volume is 10.2% smaller. In the measured cell, the relaxed fractional coordinates put every atom but H within 0.11 Å of its measured place, and every H within 0.35 Å. A measured place of H is often rough, above all where it was found with X-rays, which hardly see H and put it too near the atom that it is bonded to.", "Measured: volume 10.77 Å³/atom (262 K, diffraction).", "Measured: volume 10.37 Å³/atom (118 K, diffraction).", "Measured: volume 10.73 Å³/atom (262 K, diffraction)."], "notes_on_the_results": {"notes": ["DFT reaches this structure both by itself and after a learned potential has taken the relaxation's first steps. No distortion of lower symmetry was looked for, except any that an order of spins or orbitals brings, so the crystal may be unstable against one.", "Its volume ends 10% smaller than in the measured structure from which it began. The calculation leaves out thermal and zero-point expansion.", "The strongest bonds, judged by their lengths, form separate C₄H₄O₂ groups, and the shortest contact between those is H–O at 1.60 Å. Between atoms other than H it is O–O at 2.59 Å.", "Another structure of this formula, in space group P2_12_12_1, made of separate C₆H₆O₃ molecules, lies 154 meV per atom below the crystal. That structure has a formation energy of −0.436 eV per atom and 8.8 Å³ per atom, and is listed with 60 atoms in its primitive cell. On its own mesh of k-points, that structure's gap is 4.2 eV in r²SCAN+rVV10.", "No moments survive from a start with parallel spins.", "The band gap is direct, at the zone-boundary point k = (0, 0, 0.5). Here k is in the reciprocal axes of the conventional cell."]}, "run_times": {"relaxation_and_ground_state": ["r²SCAN+rVV10 single point, 2 runs (20 atoms, 54 k-points, spin-polarised): 7 to 8 s each on 16 vCPUs (Intel Xeon).", "r²SCAN+rVV10 relaxation, 5 runs (20 atoms): from 3 s (54 k-points, 2 steps) to 13 s (45 k-points, 9 steps) on 16 vCPUs, summing to 46 s.", "r²SCAN+rVV10 single point with band energies (20 atoms, 54 k-points, bands at 125 k-points): 9 s on 16 vCPUs (Intel Xeon).", "r²SCAN+rVV10 single point with band energies (20 atoms, 54 k-points, bands at 6 k-points): 11 s on 4 vCPUs (Intel Xeon).", "Together these used 19 vCPU-minutes."]}}